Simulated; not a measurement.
{"formula": "La8Ir3PdAu4", "space_group": "R-3m", "property": "orbital make-up of the electronic states", "method": {"name": "r²SCAN, with Löwdin's projections of the states", "program": "our DFT code", "known_error": "In our tests on 61 crystals, our DFT code and VASP agreed within 0.05 eV on a centre and 1 point on a share nine times in ten, but another choice of orbitals often changes a share by 10 to 60% of itself, and typically moves a centre by 0.1 eV, or by 0.3 for an early metal's d and 0.7 for a metal's p."}, "notes": ["Our DFT code projects the states on free atoms' orbitals, made orthogonal by Löwdin's method, and our own script averages over energy, so counts and shares are approximate.", "A shell's centre is the mean energy of the middle 80% of its filled states, over all its element's atoms, and its marks are the means around their 10% and 90% points. Its count includes its share of the bonds, so a formally empty shell has one too.", "Energies are from the Fermi level, and states are counted down to −12 eV, or −17 for La 5d. A shell may have gaps between its marks, so its centre is a mean and needn't be a level. Weight in a distant band can pull a mark far out, and the centre too.", "Densities of states are of both spins, and are converged to about 5%, except beside narrow peaks and in dips. Those at the Fermi level are averaged over about 0.1 eV, so beside a steep edge they take in its tail.", "The rest of the states lies in shells that aren't named, such as most elements' outer s, or in no orbital, as between the atoms. Most metals' empty p shells aren't projected on, so their neighbours' counts and shares take in part of that weight.", "The d shell of La is wide enough to take in part of the neighbours' states, so its weight in the filled states and at the Fermi level can be too high.", "The f shell of La is empty in the free atom, so its count is mixed in from other states, and its weight in the filled states and at the Fermi level depends much on the projection.", "These states are calculated without spin–orbit coupling, which would split Au 5d and Ir 5d."], "structure": {"cell": {"a": 8.502, "c": 21.585}, "sites": [["La", "6c", 0, 0, 0.24], ["La", "18h", 0.1621, 0.8379, 0.0925], ["Ir", "9d", 0.5, 0, 0.5], ["Pd", "3b", 0, 0, 0.5], ["Au", "3a", 0, 0, 0], ["Au", "9e", 0.5, 0, 0]], "relaxed_in": "r²SCAN", "starting_structure": "a calculated one from the Alexandria database"}, "values": {"filled_shells": {"La 5d": {"electrons_per_atom": 2.1, "centre_eV": -2.54, "lower_mark_eV": -4.8, "upper_mark_eV": -0.4}, "La 4f": {"electrons_per_atom": 0.2, "centre_eV": -2.28, "lower_mark_eV": -4.2, "upper_mark_eV": -0.4}, "Ir 5d": {"electrons_per_atom": 8.1, "centre_eV": -2.56, "lower_mark_eV": -3.2, "upper_mark_eV": -2.1}, "Pd 4d": {"electrons_per_atom": 9.2, "centre_eV": -3.58, "lower_mark_eV": -3.8, "upper_mark_eV": -3.0}, "Au 5d": {"electrons_per_atom": 9.6, "centre_eV": -4.99, "lower_mark_eV": -5.3, "upper_mark_eV": -4.6}}, "states_at_the_fermi_level_per_eV_per_atom": 0.55, "mean_states_per_eV_per_atom_in_ranges_from_the_fermi_level": {"−1.5 to 0 eV": 0.37, "−0.3 to 0 eV": 0.44, "0 to 0.3 eV": 0.6, "0 to 1.5 eV": 1.11}, "shares_at_the_fermi_level_percent": {"La 5d": 55, "La 4f": 7, "Ir 5d": 3, "Au 5d": 1, "Pd 4d": 1, "the rest": 34}, "states_at_the_fermi_level_per_eV_per_atom_of_its_element": {"La 5d": 0.6, "La 4f": 0.072, "Ir 5d": 0.089, "Pd 4d": 0.047, "Au 5d": 0.031}}, "ground_state": {"method": "r²SCAN", "program": "our DFT code", "energy_above_hull_meV_per_atom": 39, "magnetic_order": "none"}, "notes_on_the_results": {"notes": ["Within 1.5 eV of the Fermi level the density of states, per eV and atom and averaged over about 0.1 eV, is highest (1.99) at +1.00 eV. Within 1.5 eV of the Fermi level it is lowest (0.070) at the lower end of that range."]}, "run_times": {"this_property": ["Our DFT code, r²SCAN single point with density of states (16 atoms, 5×5×5 k-mesh, 10×10×10 k-mesh for the density of states): 78 s on 16 vCPUs (Intel Xeon)."]}}